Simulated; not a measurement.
{"material": "amorphous Ca₀.₈Ta₀.₂O₁.₁₁N₀.₁₂ on GaN", "family": "amorphous insulators on GaN and silicon carbide", "design": {"channel": "GaN", "host": "Ca", "guest": "Ta", "share": 0.2, "nitrogen": 0.1}, "what": "one periodic stack of amorphous Ca₀.₈Ta₀.₂O₁.₁₁N₀.₁₂ and GaN(0001), with two interfaces", "formula": "Ca40Ga120Ta10H18N126O65", "method": "Quenched from the melt with the learned potential PET-MAD, and partly relaxed in r²SCAN with the channel's inner planes held. The barriers use this stack's line-up, HSE06 edges for the channel, and dielectric-dependent PBE0 edges for the vibrating glass. The channel is two mirrored halves, whose backs are capped with hydrogen and face each other across a gap.", "check_against_measurements": {"summary": "Barriers for holes were compared with 18 photoemission values from three groups, mostly of simple oxides on GaN. A change of insulator within one group's values was 0.63 eV off, against 1.03 eV for predicting no change, but among the metal oxides alone it was hardly better than predicting no change. Barriers for electrons failed the same check (1.6 eV off, no better than no change), and oxynitrides, the interface's own dipole and the other properties are unchecked.", "properties": {"barrier for holes": {"bar": "missed, with an error in a change of 0.63 eV, where 0.5 was allowed and predicting no change gives 1.03", "least_change_taken_as_resolved": "0.65 eV"}}, "failed": {"barrier for electrons": "an error in a change of 1.63 eV, against a bar of 0.50 and 1.60 for predicting no change"}}, "known_limit": "Against 12 measured cases on GaN and SiC, ten of this method's conduction edges were within about 0.8 eV, as often high as low. MgO's was about 3 eV too low, and that of an oxide of Al and Ti 1.5 eV too high. So a change in the barrier for electrons between insulators was no better than predicting none.", "caveats": ["By our own rule, a cell is partly crystallised if its cations' strongest Bragg peak is over half a perfect crystal's. Glassy ones have 0.15 to 0.4 of it, and some lie between.", "The hybrid's gaps of these glasses can miss those of real films by about 2 eV either way. Silica's is 9.9 eV against a measured 8.9 (Afanas'ev and Stesmans, 2000), and MgO's barriers on GaN are 2.3 eV for holes and 0.1 for electrons, against a measured 1.2 and 2.8 (Supardan and colleagues, 2019)."], "quench_ps": 13.8, "partly_crystallised": false, "strongest_bragg_peak_of_the_cations": 0.198, "barriers_ev": {"electrons": 0.608, "holes": 0.949}, "r2scan_gap_at_one_k_point_ev": 1.874, "largest_force_left_ev_angstrom": 0.059, "structure_from_learned_potential": {"lattice_angstrom": [[9.567, 5.524, 0.0], [-9.567, 5.524, 0.0], [0.0, 0.0, 49.491]], "sites_fractional": [["Ga", 0.0014, 0.5051, 0.5705], ["Ga", 0.1503, 0.8435, 0.5703], ["Ga", 0.0086, 0.9874, 0.5677], ["Ga", 0.1637, 0.3398, 0.566], ["Ga", 0.3381, 0.6742, 0.5663], ["Ga", 0.3322, 0.17, 0.5676], ["Ga", 0.4937, 0.4968, 0.5667], ["Ga", 0.6738, 0.835, 0.5689], ["Ga", 0.4918, 0.0002, 0.5693], ["Ga", 0.6648, 0.3296, 0.5663], ["Ga", 0.8313, 0.6657, 0.5594], ["Ga", 0.8339, 0.1608, 0.568], ["N", 0.1666, 0.6767, 0.5564], ["N", 0.3257, 0.0009, 0.555], ["N", 0.165, 0.1698, 0.5549], ["N", 0.3318, 0.5039, 0.5531], ["N", 0.5073, 0.8395, 0.555], ["N", 0.4997, 0.3331, 0.5539], ["N", 0.6616, 0.6631, 0.5541], ["N", 0.8415, 0.9969, 0.5545], ["N", 0.6654, 0.1629, 0.5548], ["N", 0.8334, 0.4979, 0.5545], ["N", 0.9932, 0.8259, 0.5493], ["N", 0.9957, 0.3367, 0.5549], ["Ga", 0.1661, 0.6689, 0.516], ["Ga", 0.3322, 0.9996, 0.5154], ["Ga", 0.1663, 0.1668, 0.515], ["Ga", 0.3328, 0.5007, 0.5141], ["Ga", 0.5015, 0.835, 0.5153], ["Ga", 0.4995, 0.3327, 0.5145], ["Ga", 0.6644, 0.6669, 0.5139], ["Ga", 0.8348, 0.9993, 0.5153], ["Ga", 0.6662, 0.1649, 0.5152], ["Ga", 0.8342, 0.4981, 0.5141], ["Ga", 0.0014, 0.8344, 0.5118], ["Ga", 0.9988, 0.3337, 0.5151], ["N", 0.0, 0.5, 0.5015], ["N", 0.1667, 0.8333, 0.5015], ["N", 0.0, 0.0, 0.5015], ["N", 0.1667, 0.3333, 0.5015], ["N", 0.3333, 0.6667, 0.5015], ["N", 0.3333, 0.1667, 0.5015], ["N", 0.5, 0.5, 0.5015], ["N", 0.6667, 0.8333, 0.5015], ["N", 0.5, 0.0, 0.5015], ["N", 0.6667, 0.3333, 0.5015], ["N", 0.8333, 0.6667, 0.5015], ["N", 0.8333, 0.1667, 0.5015], ["Ga", 0.0, 0.5, 0.462], ["Ga", 0.1667, 0.8333, 0.462], ["Ga", 0.0, 0.0, 0.462], ["Ga", 0.1667, 0.3333, 0.462], ["Ga", 0.3333, 0.6667, 0.462], ["Ga", 0.3333, 0.1667, 0.462], ["Ga", 0.5, 0.5, 0.462], ["Ga", 0.6667, 0.8333, 0.462], ["Ga", 0.5, 0.0, 0.462], ["Ga", 0.6667, 0.3333, 0.462], ["Ga", 0.8333, 0.6667, 0.462], ["Ga", 0.8333, 0.1667, 0.462], ["N", 0.1667, 0.6667, 0.449], ["N", 0.3333, 1.0, 0.449], ["N", 0.1667, 0.1667, 0.449], ["N", 0.3333, 0.5, 0.449], ["N", 0.5, 0.8333, 0.449], ["N", 0.5, 0.3333, 0.449], ["N", 0.6667, 0.6667, 0.449], ["N", 0.8333, 1.0, 0.449], ["N", 0.6667, 0.1667, 0.449], ["N", 0.8333, 0.5, 0.449], ["N", 0.0, 0.8333, 0.449], ["N", 1.0, 0.3333, 0.449], ["Ga", 0.1667, 0.6667, 0.4095], ["Ga", 0.3333, 1.0, 0.4095], ["Ga", 0.1667, 0.1667, 0.4095], ["Ga", 0.3333, 0.5, 0.4095], ["Ga", 0.5, 0.8333, 0.4095], ["Ga", 0.5, 0.3333, 0.4095], ["Ga", 0.6667, 0.6667, 0.4095], ["Ga", 0.8333, 1.0, 0.4095], ["Ga", 0.6667, 0.1667, 0.4095], ["Ga", 0.8333, 0.5, 0.4095], ["Ga", 0.0, 0.8333, 0.4095], ["Ga", 1.0, 0.3333, 0.4095], ["N", 0.0, 0.5, 0.3966], ["N", 0.1667, 0.8333, 0.3966], ["N", 0.0, 0.0, 0.3966], ["N", 0.1667, 0.3333, 0.3966], ["N", 0.3333, 0.6667, 0.3966], ["N", 0.3333, 0.1667, 0.3966], ["N", 0.5, 0.5, 0.3966], ["N", 0.6667, 0.8333, 0.3966], ["N", 0.5, 0.0, 0.3966], ["N", 0.6667, 0.3333, 0.3966], ["N", 0.8333, 0.6667, 0.3966], ["N", 0.8333, 0.1667, 0.3966], ["Ga", 0.0, 0.5, 0.357], ["Ga", 0.1667, 0.8333, 0.357], ["Ga", 0.0, 0.0, 0.357], ["Ga", 0.1667, 0.3333, 0.357], ["Ga", 0.3333, 0.6667, 0.357], ["Ga", 0.3333, 0.1667, 0.357], ["Ga", 0.5, 0.5, 0.357], ["Ga", 0.6667, 0.8333, 0.357], ["Ga", 0.5, 0.0, 0.357], ["Ga", 0.6667, 0.3333, 0.357], ["Ga", 0.8333, 0.6667, 0.357], ["Ga", 0.8333, 0.1667, 0.357], ["N", 0.1667, 0.6667, 0.3441], ["N", 0.3333, 1.0, 0.3441], ["N", 0.1667, 0.1667, 0.3441], ["N", 0.3333, 0.5, 0.3441], ["N", 0.5, 0.8333, 0.3441], ["N", 0.5, 0.3333, 0.3441], ["N", 0.6667, 0.6667, 0.3441], ["N", 0.8333, 1.0, 0.3441], ["N", 0.6667, 0.1667, 0.3441], ["N", 0.8333, 0.5, 0.3441], ["N", 0.0, 0.8333, 0.3441], ["N", 1.0, 0.3333, 0.3441], ["H", 0.3333, 1.0, 0.3235], ["H", 0.1667, 0.1667, 0.3235], ["H", 0.3333, 0.5, 0.3235], ["H", 0.5, 0.8333, 0.3235], ["H", 0.6667, 0.6667, 0.3235], ["H", 0.6667, 0.1667, 0.3235], ["H", 0.8333, 0.5, 0.3235], ["H", 0.0, 0.8333, 0.3235], ["H", 1.0, 0.3333, 0.3235], ["Ga", 0.0017, 0.5046, 0.9977], ["Ga", 0.173, 0.8398, 0.9982], ["Ga", 0.0025, 0.0009, 0.008], ["Ga", 0.1611, 0.3352, 0.9964], ["Ga", 0.334, 0.6686, 0.0072], ["Ga", 0.3373, 0.1689, 0.0], ["Ga", 0.5017, 0.4975, 0.9959], ["Ga", 0.6568, 0.8272, 0.9979], ["Ga", 0.5033, 0.0122, 1.0], ["Ga", 0.6809, 0.3376, 0.9976], ["Ga", 0.8329, 0.6736, 0.9994], ["Ga", 0.8308, 0.1571, 0.999], ["N", 0.167, 0.6696, 0.013], ["N", 0.3342, 0.0036, 0.0143], ["N", 0.1686, 0.1728, 0.0126], ["N", 0.3329, 0.4983, 0.0114], ["N", 0.4994, 0.8397, 0.0131], ["N", 0.5072, 0.3357, 0.0114], ["N", 0.6606, 0.6647, 0.0123], ["N", 0.8288, 0.9903, 0.0135], ["N", 0.6746, 0.171, 0.0136], ["N", 0.8398, 0.5096, 0.0126], ["N", 0.0057, 0.8351, 0.0137], ["N", 0.9962, 0.333, 0.0116], ["Ga", 0.1643, 0.6667, 0.0528], ["Ga", 0.3334, 0.0003, 0.0526], ["Ga", 0.1695, 0.1698, 0.0528], ["Ga", 0.3338, 0.4973, 0.0521], ["Ga", 0.502, 0.8364, 0.053], ["Ga", 0.5025, 0.3344, 0.0511], ["Ga", 0.6654, 0.6659, 0.0515], ["Ga", 0.8306, 0.9989, 0.0531], ["Ga", 0.668, 0.1684, 0.0522], ["Ga", 0.8339, 0.5006, 0.0516], ["Ga", 0.0006, 0.8311, 0.0532], ["Ga", 0.9993, 0.3335, 0.0512], ["N", 0.0, 0.5, 0.0654], ["N", 0.1667, 0.8333, 0.0654], ["N", 0.0, 0.0, 0.0654], ["N", 0.1667, 0.3333, 0.0654], ["N", 0.3333, 0.6667, 0.0654], ["N", 0.3333, 0.1667, 0.0654], ["N", 0.5, 0.5, 0.0654], ["N", 0.6667, 0.8333, 0.0654], ["N", 0.5, 0.0, 0.0654], ["N", 0.6667, 0.3333, 0.0654], ["N", 0.8333, 0.6667, 0.0654], ["N", 0.8333, 0.1667, 0.0654], ["Ga", 0.0, 0.5, 0.105], ["Ga", 0.1667, 0.8333, 0.105], ["Ga", 0.0, 0.0, 0.105], ["Ga", 0.1667, 0.3333, 0.105], ["Ga", 0.3333, 0.6667, 0.105], ["Ga", 0.3333, 0.1667, 0.105], ["Ga", 0.5, 0.5, 0.105], ["Ga", 0.6667, 0.8333, 0.105], ["Ga", 0.5, 0.0, 0.105], ["Ga", 0.6667, 0.3333, 0.105], ["Ga", 0.8333, 0.6667, 0.105], ["Ga", 0.8333, 0.1667, 0.105], ["N", 0.1667, 0.6667, 0.1179], ["N", 0.3333, 1.0, 0.1179], ["N", 0.1667, 0.1667, 0.1179], ["N", 0.3333, 0.5, 0.1179], ["N", 0.5, 0.8333, 0.1179], ["N", 0.5, 0.3333, 0.1179], ["N", 0.6667, 0.6667, 0.1179], ["N", 0.8333, 1.0, 0.1179], ["N", 0.6667, 0.1667, 0.1179], ["N", 0.8333, 0.5, 0.1179], ["N", 0.0, 0.8333, 0.1179], ["N", 1.0, 0.3333, 0.1179], ["Ga", 0.1667, 0.6667, 0.1574], ["Ga", 0.3333, 1.0, 0.1574], ["Ga", 0.1667, 0.1667, 0.1574], ["Ga", 0.3333, 0.5, 0.1574], ["Ga", 0.5, 0.8333, 0.1574], ["Ga", 0.5, 0.3333, 0.1574], ["Ga", 0.6667, 0.6667, 0.1574], ["Ga", 0.8333, 1.0, 0.1574], ["Ga", 0.6667, 0.1667, 0.1574], ["Ga", 0.8333, 0.5, 0.1574], ["Ga", 0.0, 0.8333, 0.1574], ["Ga", 1.0, 0.3333, 0.1574], ["N", 0.0, 0.5, 0.1704], ["N", 0.1667, 0.8333, 0.1704], ["N", 0.0, 0.0, 0.1704], ["N", 0.1667, 0.3333, 0.1704], ["N", 0.3333, 0.6667, 0.1704], ["N", 0.3333, 0.1667, 0.1704], ["N", 0.5, 0.5, 0.1704], ["N", 0.6667, 0.8333, 0.1704], ["N", 0.5, 0.0, 0.1704], ["N", 0.6667, 0.3333, 0.1704], ["N", 0.8333, 0.6667, 0.1704], ["N", 0.8333, 0.1667, 0.1704], ["Ga", 0.0, 0.5, 0.2099], ["Ga", 0.1667, 0.8333, 0.2099], ["Ga", 0.0, 0.0, 0.2099], ["Ga", 0.1667, 0.3333, 0.2099], ["Ga", 0.3333, 0.6667, 0.2099], ["Ga", 0.3333, 0.1667, 0.2099], ["Ga", 0.5, 0.5, 0.2099], ["Ga", 0.6667, 0.8333, 0.2099], ["Ga", 0.5, 0.0, 0.2099], ["Ga", 0.6667, 0.3333, 0.2099], ["Ga", 0.8333, 0.6667, 0.2099], ["Ga", 0.8333, 0.1667, 0.2099], ["N", 0.1667, 0.6667, 0.2228], ["N", 0.3333, 1.0, 0.2228], ["N", 0.1667, 0.1667, 0.2228], ["N", 0.3333, 0.5, 0.2228], ["N", 0.5, 0.8333, 0.2228], ["N", 0.5, 0.3333, 0.2228], ["N", 0.6667, 0.6667, 0.2228], ["N", 0.8333, 1.0, 0.2228], ["N", 0.6667, 0.1667, 0.2228], ["N", 0.8333, 0.5, 0.2228], ["N", 0.0, 0.8333, 0.2228], ["N", 1.0, 0.3333, 0.2228], ["H", 0.3333, 1.0, 0.2435], ["H", 0.1667, 0.1667, 0.2435], ["H", 0.3333, 0.5, 0.2435], ["H", 0.5, 0.8333, 0.2435], ["H", 0.6667, 0.6667, 0.2435], ["H", 0.6667, 0.1667, 0.2435], ["H", 0.8333, 0.5, 0.2435], ["H", 0.0, 0.8333, 0.2435], ["H", 1.0, 0.3333, 0.2435], ["Ca", 0.2057, 0.7521, 0.6837], ["Ca", 0.4411, 0.1382, 0.6999], ["Ca", 0.7811, 0.2404, 0.8212], ["O", 0.354, 0.1446, 0.9112], ["O", 0.0664, 0.7082, 0.9097], ["Ca", 0.9468, 0.6875, 0.6417], ["Ca", 0.6363, 0.0032, 0.9355], ["O", 0.802, 0.1742, 0.9045], ["Ca", 0.264, 0.4748, 0.8664], ["O", 0.9901, 0.7232, 0.7946], ["O", 0.1792, 0.3775, 0.604], ["O", 0.9046, 0.2735, 0.7365], ["O", 0.3068, 0.197, 0.7247], ["N", 0.8061, 0.0679, 0.6599], ["Ca", 0.4174, 0.4517, 0.8061], ["O", 0.7322, 0.3697, 0.9618], ["O", 0.1987, 0.546, 0.6592], ["O", 0.4678, 0.4802, 0.6033], ["O", 0.1319, 0.1929, 0.643], ["O", 0.3332, 0.6069, 0.9037], ["O", 0.1384, 0.3269, 0.9602], ["Ca", 0.1355, 0.9267, 0.8978], ["O", 0.8467, 0.8961, 0.7744], ["O", 0.5429, 0.8187, 0.7662], ["O", 0.6995, 0.8276, 0.6056], ["O", 0.5069, 0.192, 0.6553], ["O", 0.4689, 0.0013, 0.6055], ["O", 0.3296, 0.1686, 0.963], ["O", 0.9105, 0.7305, 0.8523], ["Ta", 0.3723, 0.3801, 0.7388], ["O", 0.8699, 0.0806, 0.8313], ["Ca", 0.0182, 0.8639, 0.7006], ["Ca", 0.1237, 0.454, 0.738], ["Ta", 0.6659, 0.3405, 0.6405], ["Ca", 0.7885, 0.2195, 0.6952], ["O", 0.5273, 0.5257, 0.721], ["Ca", 0.7478, 0.5299, 0.7006], ["Ca", 0.0609, 0.5204, 0.8146], ["O", 0.7053, 0.469, 0.9029], ["Ca", 0.7205, 0.2941, 0.8819], ["O", 0.3424, 0.7222, 0.7167], ["Ca", 0.2142, 0.6819, 0.9354], ["O", 0.8475, 0.4118, 0.7912], ["O", 0.2286, 0.978, 0.6809], ["Ta", 0.4933, 0.8778, 0.7348], ["Ca", 0.1181, 0.8827, 0.8274], ["O", 0.3018, 0.4626, 0.764], ["Ca", 0.3891, 0.5751, 0.6859], ["O", 0.4522, 0.0219, 0.7393], ["O", 0.397, 0.9073, 0.917], ["O", 0.6652, 0.3102, 0.7129], ["Ca", 0.9713, 0.2959, 0.6324], ["O", 0.3578, 0.6823, 0.6039], ["O", 0.4362, 0.4334, 0.8521], ["Ca", 0.6274, 0.968, 0.6254], ["Ca", 0.3585, 0.796, 0.8768], ["Ca", 0.6627, 0.8768, 0.8075], ["N", 0.6599, 0.9562, 0.7143], ["Ca", 0.314, 0.0821, 0.7655], ["O", 0.0234, 0.0278, 0.9156], ["Ca", 0.2068, 0.2155, 0.9341], ["O", 0.8695, 0.4201, 0.8481], ["O", 0.1921, 0.7769, 0.6388], ["N", 0.0183, 0.522, 0.6088], ["O", 0.8278, 0.6776, 0.7406], ["O", 0.6351, 0.6367, 0.802], ["Ca", 0.1613, 0.1805, 0.6881], ["Ca", 0.7014, 0.637, 0.8771], ["Ca", 0.8477, 0.9001, 0.9445], ["O", 0.3948, 0.4247, 0.6553], ["O", 0.9376, 0.012, 0.7054], ["Ca", 0.8718, 0.032, 0.8862], ["O", 0.8384, 0.1329, 0.6042], ["Ca", 0.3012, 0.0132, 0.6315], ["O", 0.6201, 0.8197, 0.9616], ["O", 0.6737, 0.3409, 0.6034], ["O", 0.1344, 0.084, 0.8073], ["Ca", 0.6027, 0.6422, 0.6337], ["O", 0.8572, 0.8287, 0.662], ["N", 0.5171, 0.0656, 0.9638], ["O", 0.0305, 0.5272, 0.961], ["O", 0.7121, 0.8108, 0.9038], ["O", 0.4919, 0.4841, 0.959], ["N", 0.206, 0.8617, 0.9613], ["Ta", 0.4617, 0.0118, 0.8264], ["Ta", 0.9468, 0.8047, 0.7659], ["Ca", 0.7896, 0.5598, 0.8167], ["O", 0.1034, 0.9191, 0.7467], ["Ca", 0.52, 0.6525, 0.9308], ["O", 0.1887, 0.6253, 0.8503], ["Ca", 0.3845, 0.215, 0.8665], ["O", 0.8454, 0.7234, 0.9642], ["O", 0.5654, 0.1893, 0.8452], ["Ca", 0.7165, 0.2848, 0.7563], ["Ta", 0.7596, 0.9163, 0.681], ["O", 0.5059, 0.8796, 0.8396], ["O", 0.3151, 0.9567, 0.8014], ["Ta", 0.1967, 0.6212, 0.6252], ["O", 0.5774, 0.7742, 0.6662], ["Ca", 0.6259, 0.6718, 0.7583], ["Ca", 0.9992, 0.6061, 0.8716], ["Ta", 0.0666, 0.1742, 0.8288], ["Ca", 0.5486, 0.3381, 0.9395], ["O", 0.8159, 0.337, 0.6556], ["Ca", 0.8631, 0.0576, 0.7425], ["O", 0.2336, 0.3836, 0.7122], ["O", 0.3022, 0.9693, 0.8562], ["Ta", 0.3008, 0.3319, 0.6239], ["O", 0.14, 0.3616, 0.8195], ["O", 0.828, 0.1077, 0.9635], ["O", 0.6058, 0.0716, 0.7989], ["O", 0.4503, 0.3311, 0.7696], ["N", 0.0692, 0.9117, 0.5998], ["O", 0.9778, 0.6565, 0.6869], ["Ca", 0.8799, 0.5826, 0.9392], ["O", 0.7049, 0.519, 0.6517], ["Ca", 0.9306, 0.9875, 0.6251], ["Ca", 0.936, 0.3067, 0.9431], ["Ta", 0.3561, 0.0139, 0.9438], ["O", 0.3335, 0.1995, 0.6055], ["O", 0.1315, 0.1798, 0.8634]]}, "structure_after_r2scan": {"lattice_angstrom": [[9.567, 5.524, 0.0], [-9.567, 5.524, 0.0], [0.0, 0.0, 49.491]], "sites_fractional": [["Ga", 0.0006, 0.5017, 0.5704], ["Ga", 0.1498, 0.84, 0.5698], ["Ga", 0.0094, 0.9855, 0.5676], ["Ga", 0.1644, 0.3387, 0.5661], ["Ga", 0.3387, 0.6731, 0.5661], ["Ga", 0.3334, 0.1686, 0.5673], ["Ga", 0.4938, 0.495, 0.5665], ["Ga", 0.6734, 0.8318, 0.5688], ["Ga", 0.4928, 0.999, 0.5692], ["Ga", 0.6655, 0.3291, 0.5665], ["Ga", 0.8339, 0.6666, 0.5603], ["Ga", 0.8337, 0.158, 0.5682], ["N", 0.1665, 0.6739, 0.5562], ["N", 0.3264, 0.9993, 0.5549], ["N", 0.1659, 0.1689, 0.5551], ["N", 0.332, 0.5025, 0.5531], ["N", 0.5079, 0.8384, 0.5549], ["N", 0.5004, 0.3319, 0.5538], ["N", 0.6624, 0.6611, 0.5542], ["N", 0.8413, 0.9945, 0.5546], ["N", 0.6663, 0.1625, 0.5549], ["N", 0.8337, 0.4975, 0.5547], ["N", 0.9947, 0.8257, 0.5489], ["N", 0.9958, 0.3336, 0.5549], ["Ga", 0.166, 0.6686, 0.516], ["Ga", 0.3322, 0.9993, 0.5153], ["Ga", 0.1663, 0.1668, 0.515], ["Ga", 0.3328, 0.5005, 0.5141], ["Ga", 0.5017, 0.835, 0.5152], ["Ga", 0.4997, 0.3327, 0.5145], ["Ga", 0.6649, 0.6667, 0.5141], ["Ga", 0.8349, 0.9991, 0.5153], ["Ga", 0.6664, 0.165, 0.5153], ["Ga", 0.8342, 0.4984, 0.5143], ["Ga", 0.0012, 0.8341, 0.5116], ["Ga", 0.9989, 0.3333, 0.5152], ["N", 0.0, 0.5, 0.5015], ["N", 0.1667, 0.8333, 0.5015], ["N", 0.0, 0.0, 0.5015], ["N", 0.1667, 0.3333, 0.5015], ["N", 0.3333, 0.6667, 0.5015], ["N", 0.3333, 0.1667, 0.5015], ["N", 0.5, 0.5, 0.5015], ["N", 0.6667, 0.8333, 0.5015], ["N", 0.5, 0.0, 0.5015], ["N", 0.6667, 0.3333, 0.5015], ["N", 0.8333, 0.6667, 0.5015], ["N", 0.8333, 0.1667, 0.5015], ["Ga", 0.0, 0.5, 0.462], ["Ga", 0.1667, 0.8333, 0.462], ["Ga", 0.0, 0.0, 0.462], ["Ga", 0.1667, 0.3333, 0.462], ["Ga", 0.3333, 0.6667, 0.462], ["Ga", 0.3333, 0.1667, 0.462], ["Ga", 0.5, 0.5, 0.462], ["Ga", 0.6667, 0.8333, 0.462], ["Ga", 0.5, 0.0, 0.462], ["Ga", 0.6667, 0.3333, 0.462], ["Ga", 0.8333, 0.6667, 0.462], ["Ga", 0.8333, 0.1667, 0.462], ["N", 0.1667, 0.6667, 0.449], ["N", 0.3333, 1.0, 0.449], ["N", 0.1667, 0.1667, 0.449], ["N", 0.3333, 0.5, 0.449], ["N", 0.5, 0.8333, 0.449], ["N", 0.5, 0.3333, 0.449], ["N", 0.6667, 0.6667, 0.449], ["N", 0.8333, 1.0, 0.449], ["N", 0.6667, 0.1667, 0.449], ["N", 0.8333, 0.5, 0.449], ["N", 0.0, 0.8333, 0.449], ["N", 1.0, 0.3333, 0.449], ["Ga", 0.1667, 0.6667, 0.4095], ["Ga", 0.3333, 1.0, 0.4095], ["Ga", 0.1667, 0.1667, 0.4095], ["Ga", 0.3333, 0.5, 0.4095], ["Ga", 0.5, 0.8333, 0.4095], ["Ga", 0.5, 0.3333, 0.4095], ["Ga", 0.6667, 0.6667, 0.4095], ["Ga", 0.8333, 1.0, 0.4095], ["Ga", 0.6667, 0.1667, 0.4095], ["Ga", 0.8333, 0.5, 0.4095], ["Ga", 0.0, 0.8333, 0.4095], ["Ga", 1.0, 0.3333, 0.4095], ["N", 0.0, 0.5, 0.3966], ["N", 0.1667, 0.8333, 0.3966], ["N", 0.0, 0.0, 0.3966], ["N", 0.1667, 0.3333, 0.3966], ["N", 0.3333, 0.6667, 0.3966], ["N", 0.3333, 0.1667, 0.3966], ["N", 0.5, 0.5, 0.3966], ["N", 0.6667, 0.8333, 0.3966], ["N", 0.5, 0.0, 0.3966], ["N", 0.6667, 0.3333, 0.3966], ["N", 0.8333, 0.6667, 0.3966], ["N", 0.8333, 0.1667, 0.3966], ["Ga", 0.0, 0.5, 0.357], ["Ga", 0.1667, 0.8333, 0.357], ["Ga", 0.0, 0.0, 0.357], ["Ga", 0.1667, 0.3333, 0.357], ["Ga", 0.3333, 0.6667, 0.357], ["Ga", 0.3333, 0.1667, 0.357], ["Ga", 0.5, 0.5, 0.357], ["Ga", 0.6667, 0.8333, 0.357], ["Ga", 0.5, 0.0, 0.357], ["Ga", 0.6667, 0.3333, 0.357], ["Ga", 0.8333, 0.6667, 0.357], ["Ga", 0.8333, 0.1667, 0.357], ["N", 0.1667, 0.6667, 0.3441], ["N", 0.3333, 1.0, 0.3441], ["N", 0.1667, 0.1667, 0.3441], ["N", 0.3333, 0.5, 0.3441], ["N", 0.5, 0.8333, 0.3441], ["N", 0.5, 0.3333, 0.3441], ["N", 0.6667, 0.6667, 0.3441], ["N", 0.8333, 1.0, 0.3441], ["N", 0.6667, 0.1667, 0.3441], ["N", 0.8333, 0.5, 0.3441], ["N", 0.0, 0.8333, 0.3441], ["N", 1.0, 0.3333, 0.3441], ["H", 0.3333, 1.0, 0.3235], ["H", 0.1667, 0.1667, 0.3235], ["H", 0.3333, 0.5, 0.3235], ["H", 0.5, 0.8333, 0.3235], ["H", 0.6667, 0.6667, 0.3235], ["H", 0.6667, 0.1667, 0.3235], ["H", 0.8333, 0.5, 0.3235], ["H", 0.0, 0.8333, 0.3235], ["H", 1.0, 0.3333, 0.3235], ["Ga", 0.0008, 0.5016, 0.9984], ["Ga", 0.1725, 0.8386, 0.9979], ["Ga", 0.0025, 0.0006, 0.0082], ["Ga", 0.1605, 0.3337, 0.9966], ["Ga", 0.3344, 0.669, 0.0074], ["Ga", 0.3358, 0.1667, 0.9998], ["Ga", 0.5013, 0.4967, 0.9962], ["Ga", 0.6548, 0.8259, 0.9986], ["Ga", 0.5027, 0.0126, 0.9993], ["Ga", 0.6804, 0.3376, 0.9981], ["Ga", 0.8329, 0.6733, 0.9993], ["Ga", 0.8295, 0.1555, 0.999], ["N", 0.1664, 0.6683, 0.013], ["N", 0.3337, 0.0024, 0.014], ["N", 0.1688, 0.1721, 0.0127], ["N", 0.3328, 0.4981, 0.0113], ["N", 0.4991, 0.8405, 0.0133], ["N", 0.506, 0.3341, 0.0114], ["N", 0.6607, 0.6639, 0.0123], ["N", 0.8284, 0.9894, 0.0135], ["N", 0.6735, 0.1701, 0.0134], ["N", 0.8395, 0.5092, 0.0127], ["N", 0.0055, 0.8346, 0.0135], ["N", 0.9955, 0.3304, 0.0119], ["Ga", 0.1642, 0.6667, 0.0527], ["Ga", 0.3334, 0.0002, 0.0524], ["Ga", 0.1697, 0.1699, 0.0528], ["Ga", 0.3337, 0.4973, 0.0521], ["Ga", 0.5019, 0.8368, 0.053], ["Ga", 0.5022, 0.334, 0.0511], ["Ga", 0.6655, 0.6657, 0.0516], ["Ga", 0.8306, 0.9989, 0.0531], ["Ga", 0.6677, 0.168, 0.0521], ["Ga", 0.8338, 0.5007, 0.0517], ["Ga", 0.0007, 0.8309, 0.053], ["Ga", 0.999, 0.333, 0.0513], ["N", 0.0, 0.5, 0.0654], ["N", 0.1667, 0.8333, 0.0654], ["N", 0.0, 0.0, 0.0654], ["N", 0.1667, 0.3333, 0.0654], ["N", 0.3333, 0.6667, 0.0654], ["N", 0.3333, 0.1667, 0.0654], ["N", 0.5, 0.5, 0.0654], ["N", 0.6667, 0.8333, 0.0654], ["N", 0.5, 0.0, 0.0654], ["N", 0.6667, 0.3333, 0.0654], ["N", 0.8333, 0.6667, 0.0654], ["N", 0.8333, 0.1667, 0.0654], ["Ga", 0.0, 0.5, 0.105], ["Ga", 0.1667, 0.8333, 0.105], ["Ga", 0.0, 0.0, 0.105], ["Ga", 0.1667, 0.3333, 0.105], ["Ga", 0.3333, 0.6667, 0.105], ["Ga", 0.3333, 0.1667, 0.105], ["Ga", 0.5, 0.5, 0.105], ["Ga", 0.6667, 0.8333, 0.105], ["Ga", 0.5, 0.0, 0.105], ["Ga", 0.6667, 0.3333, 0.105], ["Ga", 0.8333, 0.6667, 0.105], ["Ga", 0.8333, 0.1667, 0.105], ["N", 0.1667, 0.6667, 0.1179], ["N", 0.3333, 1.0, 0.1179], ["N", 0.1667, 0.1667, 0.1179], ["N", 0.3333, 0.5, 0.1179], ["N", 0.5, 0.8333, 0.1179], ["N", 0.5, 0.3333, 0.1179], ["N", 0.6667, 0.6667, 0.1179], ["N", 0.8333, 1.0, 0.1179], ["N", 0.6667, 0.1667, 0.1179], ["N", 0.8333, 0.5, 0.1179], ["N", 0.0, 0.8333, 0.1179], ["N", 1.0, 0.3333, 0.1179], ["Ga", 0.1667, 0.6667, 0.1574], ["Ga", 0.3333, 1.0, 0.1574], ["Ga", 0.1667, 0.1667, 0.1574], ["Ga", 0.3333, 0.5, 0.1574], ["Ga", 0.5, 0.8333, 0.1574], ["Ga", 0.5, 0.3333, 0.1574], ["Ga", 0.6667, 0.6667, 0.1574], ["Ga", 0.8333, 1.0, 0.1574], ["Ga", 0.6667, 0.1667, 0.1574], ["Ga", 0.8333, 0.5, 0.1574], ["Ga", 0.0, 0.8333, 0.1574], ["Ga", 1.0, 0.3333, 0.1574], ["N", 0.0, 0.5, 0.1704], ["N", 0.1667, 0.8333, 0.1704], ["N", 0.0, 0.0, 0.1704], ["N", 0.1667, 0.3333, 0.1704], ["N", 0.3333, 0.6667, 0.1704], ["N", 0.3333, 0.1667, 0.1704], ["N", 0.5, 0.5, 0.1704], ["N", 0.6667, 0.8333, 0.1704], ["N", 0.5, 0.0, 0.1704], ["N", 0.6667, 0.3333, 0.1704], ["N", 0.8333, 0.6667, 0.1704], ["N", 0.8333, 0.1667, 0.1704], ["Ga", 0.0, 0.5, 0.2099], ["Ga", 0.1667, 0.8333, 0.2099], ["Ga", 0.0, 0.0, 0.2099], ["Ga", 0.1667, 0.3333, 0.2099], ["Ga", 0.3333, 0.6667, 0.2099], ["Ga", 0.3333, 0.1667, 0.2099], ["Ga", 0.5, 0.5, 0.2099], ["Ga", 0.6667, 0.8333, 0.2099], ["Ga", 0.5, 0.0, 0.2099], ["Ga", 0.6667, 0.3333, 0.2099], ["Ga", 0.8333, 0.6667, 0.2099], ["Ga", 0.8333, 0.1667, 0.2099], ["N", 0.1667, 0.6667, 0.2228], ["N", 0.3333, 1.0, 0.2228], ["N", 0.1667, 0.1667, 0.2228], ["N", 0.3333, 0.5, 0.2228], ["N", 0.5, 0.8333, 0.2228], ["N", 0.5, 0.3333, 0.2228], ["N", 0.6667, 0.6667, 0.2228], ["N", 0.8333, 1.0, 0.2228], ["N", 0.6667, 0.1667, 0.2228], ["N", 0.8333, 0.5, 0.2228], ["N", 0.0, 0.8333, 0.2228], ["N", 1.0, 0.3333, 0.2228], ["H", 0.3333, 1.0, 0.2435], ["H", 0.1667, 0.1667, 0.2435], ["H", 0.3333, 0.5, 0.2435], ["H", 0.5, 0.8333, 0.2435], ["H", 0.6667, 0.6667, 0.2435], ["H", 0.6667, 0.1667, 0.2435], ["H", 0.8333, 0.5, 0.2435], ["H", 0.0, 0.8333, 0.2435], ["H", 1.0, 0.3333, 0.2435], ["Ca", 0.1992, 0.7353, 0.6828], ["Ca", 0.4276, 0.122, 0.6995], ["Ca", 0.7504, 0.2038, 0.8224], ["O", 0.3529, 0.1355, 0.911], ["O", 0.0759, 0.6877, 0.9084], ["Ca", 0.9426, 0.6738, 0.6434], ["Ca", 0.6315, 0.9946, 0.9349], ["O", 0.7985, 0.1712, 0.903], ["Ca", 0.2346, 0.4501, 0.8671], ["O", 0.945, 0.6908, 0.8], ["O", 0.1795, 0.3758, 0.6045], ["O", 0.8888, 0.2485, 0.7348], ["O", 0.2857, 0.1705, 0.7246], ["N", 0.801, 0.0477, 0.6607], ["Ca", 0.3755, 0.4206, 0.8048], ["O", 0.7292, 0.368, 0.9623], ["O", 0.1934, 0.5299, 0.6583], ["O", 0.4645, 0.4734, 0.6032], ["O", 0.1289, 0.1825, 0.6422], ["O", 0.3169, 0.5802, 0.9042], ["O", 0.1362, 0.3197, 0.9604], ["Ca", 0.0993, 0.8966, 0.8967], ["O", 0.8015, 0.8665, 0.7741], ["O", 0.5026, 0.7798, 0.766], ["O", 0.6969, 0.8189, 0.6055], ["O", 0.4955, 0.1758, 0.6553], ["O", 0.4701, 0.9977, 0.6055], ["O", 0.3246, 0.1585, 0.9629], ["O", 0.9281, 0.7586, 0.8649], ["Ta", 0.3451, 0.3523, 0.7389], ["O", 0.8232, 0.0289, 0.8337], ["Ca", 0.0143, 0.8392, 0.7062], ["Ca", 0.1015, 0.4318, 0.7355], ["Ta", 0.6561, 0.325, 0.6406], ["Ca", 0.7736, 0.1954, 0.6941], ["O", 0.5061, 0.4991, 0.7226], ["Ca", 0.7391, 0.5115, 0.7024], ["Ca", 0.0172, 0.4836, 0.8151], ["O", 0.7184, 0.4693, 0.9028], ["Ca", 0.6915, 0.2732, 0.8821], ["O", 0.3321, 0.706, 0.7151], ["Ca", 0.2119, 0.6672, 0.9374], ["O", 0.8065, 0.3628, 0.7896], ["O", 0.2145, 0.9568, 0.682], ["Ta", 0.4802, 0.8555, 0.7344], ["Ca", 0.0888, 0.8607, 0.831], ["O", 0.2604, 0.4235, 0.7633], ["Ca", 0.379, 0.5538, 0.6858], ["O", 0.4502, 0.0084, 0.7394], ["O", 0.3951, 0.8911, 0.9178], ["O", 0.6523, 0.2894, 0.7122], ["Ca", 0.9695, 0.2851, 0.6328], ["O", 0.3564, 0.6801, 0.6035], ["O", 0.3683, 0.3734, 0.8489], ["Ca", 0.6255, 0.9588, 0.6252], ["Ca", 0.3099, 0.7601, 0.879], ["Ca", 0.6168, 0.8363, 0.808], ["N", 0.6526, 0.9287, 0.7156], ["Ca", 0.2997, 0.0558, 0.7651], ["O", 0.0165, 0.0267, 0.9165], ["Ca", 0.205, 0.2089, 0.9344], ["O", 0.82, 0.4051, 0.845], ["O", 0.1891, 0.7632, 0.6385], ["N", 0.0134, 0.5123, 0.6087], ["O", 0.8196, 0.6635, 0.7452], ["O", 0.5968, 0.6002, 0.8018], ["Ca", 0.1432, 0.151, 0.687], ["Ca", 0.7138, 0.6476, 0.8807], ["Ca", 0.8427, 0.8982, 0.946], ["O", 0.3958, 0.4122, 0.655], ["O", 0.9281, 0.9826, 0.7059], ["Ca", 0.862, 0.0165, 0.8861], ["O", 0.8358, 0.1252, 0.6043], ["Ca", 0.2938, 0.9994, 0.6303], ["O", 0.6138, 0.8138, 0.9624], ["O", 0.6684, 0.3382, 0.6037], ["O", 0.0475, 0.0041, 0.8003], ["Ca", 0.6042, 0.6308, 0.6341], ["O", 0.8477, 0.8087, 0.6612], ["N", 0.5125, 0.0613, 0.9628], ["O", 0.0265, 0.5161, 0.9617], ["O", 0.7048, 0.8085, 0.9062], ["O", 0.4913, 0.4803, 0.9592], ["N", 0.1991, 0.8519, 0.9606], ["Ta", 0.4289, 0.9754, 0.8285], ["Ta", 0.9267, 0.7957, 0.7717], ["Ca", 0.7318, 0.4932, 0.811], ["O", 0.084, 0.8943, 0.7508], ["Ca", 0.5102, 0.6464, 0.9316], ["O", 0.142, 0.5787, 0.8514], ["Ca", 0.3488, 0.1767, 0.8656], ["O", 0.846, 0.7198, 0.9638], ["O", 0.5381, 0.1541, 0.8464], ["Ca", 0.6911, 0.2375, 0.7541], ["Ta", 0.7537, 0.8944, 0.6814], ["O", 0.4553, 0.8291, 0.8405], ["O", 0.2871, 0.9425, 0.8036], ["Ta", 0.1929, 0.6075, 0.6244], ["O", 0.571, 0.7524, 0.6672], ["Ca", 0.6103, 0.6534, 0.758], ["Ca", 0.9589, 0.5735, 0.8736], ["Ta", 0.0125, 0.1099, 0.8255], ["Ca", 0.5443, 0.3297, 0.9406], ["O", 0.8024, 0.3116, 0.6547], ["Ca", 0.8609, 0.0394, 0.7425], ["O", 0.2151, 0.3582, 0.7108], ["O", 0.2774, 0.9363, 0.858], ["Ta", 0.2993, 0.3237, 0.6236], ["O", 0.0695, 0.2974, 0.8187], ["O", 0.823, 0.1034, 0.9636], ["O", 0.5758, 0.0283, 0.8015], ["O", 0.4157, 0.3003, 0.7706], ["N", 0.0638, 0.9011, 0.5996], ["O", 0.9706, 0.6362, 0.6888], ["Ca", 0.8817, 0.5757, 0.9402], ["O", 0.7015, 0.5026, 0.6535], ["Ca", 0.9245, 0.973, 0.6252], ["Ca", 0.9349, 0.2989, 0.9425], ["Ta", 0.3502, 0.0016, 0.9426], ["O", 0.3314, 0.1913, 0.6053], ["O", 0.091, 0.0886, 0.8567]]}, "definitions": "The barrier for holes is the channel's valence edge less the insulator's, and that for electrons is the insulator's conduction edge less the channel's. By our own rule, the glass's valence edge passes over one filled level for every 20 anions, which in oxides usually puts it 0.2 to 0.7 eV under the highest, and with nitrogen can put it further. Its conduction edge passes over up to as many empty levels that are spread over fewer than ten atoms.", "run_times": ["r²SCAN and HSE06 on the channel's crystal (4 atoms): 11 s on 16 vCPUs (Intel Xeon).", "melt, quench and vibrations of the glass with PET-MAD, 6 runs (112 atoms): 2,282 to 2,369 s each on 4 vCPUs (AMD EPYC).", "r²SCAN relaxation of the glass in the DFT code, 6 runs (112 atoms): 209 to 995 s each on 16 vCPUs (AMD EPYC, Intel Xeon).", "levels of the glass in the DFT code, once with HSE06 and twice with dielectric-dependent PBE0, 6 runs (112 atoms): 305 to 668 s each on 16 vCPUs (AMD EPYC, Intel Xeon).", "melt and quench of the insulator on the channel with PET-MAD, 10 runs (289 atoms): 1,284 to 3,739 s each on 16 vCPUs (AMD EPYC).", "r²SCAN relaxation of the stack in the DFT code, 10 runs (379 atoms): 475 to 1,218 s each on 16 vCPUs (AMD EPYC, Intel Xeon)."]}